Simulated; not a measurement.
{"formula": "Ce2PuO4Te", "space_group": "P4/mmm", "property": "band gap", "method": {"name": "HSE06, without phonons or spin–orbit coupling", "program": "dft", "known_error": "We have no test on such magnets, and in our tests on four magnetic dioxides of actinides HSE06 missed the measured gap by 0.3 eV on average."}, "notes": ["The least direct gap is taken within one spin.", "HSE06 with spin–orbit coupling isn't set up here for magnets.", "Spin–orbit coupling, which is left out, splits a partly filled f shell, and may change this gap markedly.", "The remaining notes are on the crystal's structure and ground state.", "A partly filled 5f shell has several states in r²SCAN, and a calculation can end in one that is up to 0.1 eV per atom above the lowest, with another gap and another ranking of the magnetic orders.", "r²SCAN+U can choose the wrong magnetic order, or give one to a crystal that really has none."], "caution": "Some of these results are doubtful; see the notes after them.", "structure": {"cell": {"a": 3.965, "c": 9.273}, "sites": [["Ce", "2g", 0, 0, 0.2745], ["Pu", "1c", 0.5, 0.5, 0], ["O", "4i", 0, 0.5, 0.1469], ["Te", "1d", 0.5, 0.5, 0.5]], "relaxed_in": "r²SCAN+U (U = 1 eV on Ce)", "starting_structure": "a calculated one from the Alexandria database"}, "values": {"band_gap_eV": 0.62, "gap_type": "indirect", "valence_top_at": "Γ", "conduction_bottom_at": "A", "least_direct_gap_eV": 0.87, "least_direct_gap_at": "A", "band_gap_with_spin_orbit_eV": null, "sizes_of_the_largest_moments_within_atomic_spheres_μB": {"Pu": 3.78, "Ce": 0.9}}, "ground_state": {"method": "r²SCAN+U", "program": "dft", "energy_above_hull_meV_per_atom": 19, "band_gap_eV": 0.0, "band_gap_with_spin_orbit_eV": 0.0, "magnetic_order": "ferromagnetic"}, "notes_on_the_results": {"notes": ["Both edges belong to the majority spin.", "HSE06's state is the lower of two that were found with the d or f orbitals filled differently, by 4 meV per atom.", "The structure was relaxed as a metal's, since r²SCAN+U leaves it no gap.", "The remaining notes are on the crystal's structure and ground state.", "The ground state's moments on plutonium are the spins alone, without the orbital moments that spin–orbit coupling brings. The real moments on plutonium, and their order, may be quite different, or they may vanish.", "An order of the f orbitals shifts atoms by up to 0.02 Å, which is averaged out in the structure that is given.", "r²SCAN puts the filled 5f levels of plutonium too high and the empty ones too low, which can close a gap, and then makes its magnetic order unreliable. Such salts are usually insulators, so the real crystal may well have a gap."]}, "run_times": {"this_property": ["HSE06 single point with band energies, 3 runs (8 atoms, 147 k-points, spin-polarised): from 14 min to 26 min (both of those: bands at 8 k-points) on 16 vCPUs, summing to 56 min.", "PBEsol+U single point, 2 runs (8 atoms, 18 k-points, spin-polarised): 26 s to 2.4 min each on 4 vCPUs (Intel Xeon).", "PBEsol+U search for the lowest filling of the orbitals (8 atoms, 18 k-points, spin-polarised, light settings): 4.1 min on 4 vCPUs (Intel Xeon).", "Together these used 15 vCPU-hours."]}}